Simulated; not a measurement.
{"formula": "ZrMo2", "space_group": "Fd-3m", "property": "electron–phonon coupling and superconductivity", "method": {"name": "Harmonic phonons and their coupling to the electrons by linear response in r²SCAN, without spin–orbit coupling, and then the isotropic Eliashberg equations, with an assumed μ* of 0.13, the conventional value (arXiv:cond-mat/9604124), which we take at the phonons' root mean square energy", "program": "dft", "known_error": "In our tests on 39 superconductors it gave 0.3 to 5.5 times the measured transition temperature, and typically 1.3 times, on 20 its λ was typically 1.5 times the value inferred from experiment, and a few metals that hardly superconduct, or don't, got transitions of up to 12 K."}, "notes": ["The mesh of phonons stands for a supercell 13 Å wide. The electrons' smearing of 0.4 eV, with which the phonons were calculated, can hide a weak charge-density wave. For the sums over the Fermi surface, the phonons and their coupling were interpolated onto a much denser mesh.", "A transition temperature of zero means that none was found down to 0.1 K."], "caution": "The crystal's structure or ground state is in some doubt; see the notes after the results.", "structure": {"origin_choice": 2, "cell": {"a": 7.597}, "sites": [["Zr", "8a", 0.125, 0.125, 0.125], ["Mo", "16d", 0.5, 0.5, 0.5]], "relaxed_in": "r²SCAN", "starting_structure": "a measured one from the Crystallography Open Database"}, "values": {"electron_phonon_coupling_lambda": 0.29, "lambda_by_the_element_that_moves": {"Zr": 0.1, "Mo": 0.18}, "three_lowest_branches_share_of_lambda_percent": 24, "most_strongly_coupled_share_of_the_zone_that_gives_half_of_lambda_percent": 42, "superconducting_temperature_K": 0.0, "superconducting_temperature_at_other_mu_star_K": {"0.10": 0, "0.16": 0}, "superconducting_temperature_anisotropic_K": 0.0, "sommerfeld_coefficient_with_phonon_enhancement_mJ_per_K2_per_mol_of_formula_units": 4.6, "states_of_both_spins_at_fermi_level_per_eV_per_atom": 0.5, "plasma_energy_eV": 5.1, "root_mean_square_fermi_speed_1e6_m_per_s": 0.6, "coupling_weighted_logarithmic_mean_phonon_energy_meV": 19, "coupling_weighted_root_mean_square_phonon_energy_meV": 21, "lambda_times_mean_square_phonon_energy_meV2": 130, "phonon_energy_below_which_half_of_lambda_lies_meV": 21, "highest_phonon_energy_meV": 40}, "measured": ["Measured: superconducting temperature 0.13 K (Laves).", "Measured: superconducting temperature 0.125 K (C-15)."], "ground_state": {"method": "r²SCAN", "program": "dft", "energy_above_hull_meV_per_atom": 0, "magnetic_order": "none"}, "notes_on_the_results": {"notes": ["With an eighth of the points on the mesh for the Fermi surface, λ comes out within 1%. The full mesh's density of states is within 3% of the converged one. The phonons' own mesh wasn't refined. At q = (0.5, 0.5, 0.5) in the reciprocal axes of the cell that is given, where a distortion would double the primitive cell, the phonons are merely interpolated, so an instability there could be missed.", "The remaining notes are on the crystal's structure and ground state.", "Learned potentials relaxed some other structures of this formula and put them higher, and DFT didn't calculate them, so one may still be lower."]}, "run_times": {"this_property": ["r²SCAN single point, 2 runs (6 atoms): 4 s (5×5×5 k-mesh) and 7 s (9×9×9 k-mesh) on 4 vCPUs (AMD EPYC).", "r²SCAN relaxation (6 atoms, 7×7×7 k-mesh, 2 steps): 6 s on 4 vCPUs (AMD EPYC).", "r²SCAN DFPT electron–phonon coupling with its ground state, Boltzmann resistivity and Eliashberg equations (6 atoms, 432 k-points, 16-point q-mesh, 8,192-point fine k- and q-mesh): 13 min on 16 vCPUs (AMD EPYC).", "Together these used 3.5 vCPU-hours."]}}